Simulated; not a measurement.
{"formula": "LiAuSb", "space_group": "F-43m", "property": "surface energy and work function", "of": {"face": "(3 1 1)", "terminations": ["Au, with Li at 0.96 Å beneath it as cut", "Sb, with Li at 0.48 Å beneath it as cut"]}, "method": {"name": "r²SCAN on a slab", "program": "dft", "known_error": "In our r²SCAN tests, work functions were 0.2 eV too low on average and up to 0.7 (37 faces of 16 crystals), and five elements' mean surface energies within 21% of measurement; compounds' are untested."}, "notes": ["The surface stress is rough: in our test on one face of a metal, it went from 0.8 to 1.9 N/m with the mesh and the thickness.", "The cut breaks 14.8 Li–Au (3.19 Å), 8.9 Au–Sb (2.76 Å) and 8.9 Li–Sb (2.76 Å) bonds per nm², for the two new faces together.", "The slab's two sides differ, so its energy and stress are their means, and any pair of numbers is in the order of the terminations.", "The slab is bare and stoichiometric. A learned potential (PET-OMat) chose its cut and starting positions, from which r²SCAN relaxed it, with its middle held. A reconstruction may have been missed, and no other thickness was tried.", "The values leave out spin–orbit coupling."], "caution": "Some of these results are doubtful; see the notes after them.", "values": {"mean_surface_energy_J_per_m2": 0.27, "work_function_eV": [3.72, 4.66], "mean_tensile_surface_stress_averaged_over_directions_N_per_m": 0.0, "outer_atoms_move_out_from_slab_middle_A": [{"Au": -1.94}, {"Sb": -0.24}]}, "structure": {"cell": {"a": 6.374}, "sites": [["Li", "4a", 0, 0, 0], ["Au", "4b", 0.5, 0.5, 0.5], ["Sb", "4c", 0.25, 0.25, 0.25]], "relaxed_in": "r²SCAN", "starting_structure": "a calculated one from the Materials Project", "slab": {"atoms": 24, "thickness_A": 15.4, "surface_cell": {"a": 4.51, "b": 7.81, "gamma": 106.8}}}, "ground_state": {"method": "r²SCAN", "program": "dft", "energy_above_hull_meV_per_atom": 157, "magnetic_order": "none"}, "notes_on_the_results": {"notes": ["Relaxing forms new Sb–Sb bonds of 2.83 Å.", "It moves Li atoms by up to 2.9 Å, so the values are of a face that has rearranged, and may no longer end as it was cut.", "The atoms of so soft a crystal can stay where the learned potential left them, with forces under the limit, so the outer atoms' moves are unsure.", "Another cut of this face gives 0.31 J/m², as the mean of its two sides.", "The remaining notes are on the crystal's structure and ground state.", "The crystal lies 157 meV per atom above another structure of this formula, one from Alexandria in space group F-43m too but with its atoms arranged differently."]}, "run_times": {"this_property": ["The learned potential PET-OMat, first guess at the structure, which DFT may not use (3 atoms): 10 s on 4 vCPUs (AMD EPYC).", "The learned potential PET-OMat, screening and relaxations of candidate slabs, 4 runs (at most 112 atoms): from 55 s (1 face) to 3.5 min (8 faces) on 16 vCPUs, summing to 7.3 min.", "r²SCAN relaxation in a fixed cell, 4 runs (cell with vacuum): from 12 s (12 atoms, 64 k-points, 4 steps) to 5.8 min (48 atoms, 20 k-points, 16 steps) on 16 vCPUs (AMD EPYC), summing to 8.2 min.", "r²SCAN single point, 4 runs: from 30 s (6 atoms, 1,428 k-points) to 1.9 min (48 atoms, 42 k-points, cell with vacuum) on 16 vCPUs (AMD EPYC), summing to 5.1 min.", "r²SCAN single point, 4 runs: from 21 s (3 atoms, 2,592 k-points) to 59 s (3 atoms, 2,856 k-points) on 4 vCPUs (AMD EPYC), summing to 2.5 min.", "Together these used 5.7 vCPU-hours.", "These runs were for 4 cuts of its faces together."]}}